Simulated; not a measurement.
{"step": "C2* → 2 C*", "face": "Ru(0001)", "about": "Part of a network of reactions for the thermal atomic layer deposition of Ru on itself. The slab was cut from the crystal at rev-vdW-DF2's lattice (a = 2.711, c = 4.276 Å), and is 6.4 Å thick, with its lowest 50% of atoms held. In rev-vdW-DF2's tests of this slab with Cl, CO and an adatom, a finer k-mesh than the energies' moved an energy of adsorption by up to 0.01 eV (0.5%), a wider cell (where the site was the same) by 0.01 eV (0.6%), and more held layers by 0.07 eV (3.3%), where the percentages are of those energies' mean size.", "method": "Plane-wave PAW DFT in our DFT code. rev-vdW-DF2 made the structures and vibrations, from starts that learned potentials proposed, and r²SCAN+rVV10, optB88-vdW and RPBE are single points on those structures. optB88-vdW is close kin to rev-vdW-DF2, so their agreement shows little, and RPBE has no dispersion, so it binds large fragments too weakly. A star marks what is adsorbed. Each fragment is alone in its cell on a clean face, where a film that grows is crowded and rough. Energies are electronic, with no zero-point energy unless they say so. The slab is Ru64, with its lowest 32 atoms held, in a cell of 1.02 nm² by 20 Å, with a dipole correction. Its k-mesh is 2×2 shifted for structures and 3×3 shifted for energies, which are extrapolated from a Gaussian smearing of 0.2 eV. Each energy had a search for lower electronic states. rev-vdW-DF2's also tested for a magnet, and the other methods have spin only where it found one. Wavenumbers are with the slab held still, so by the reduced mass the stretch of a bond to one of its atoms is too low, by up to about half where that atom is much the lighter. Reactants and products are each at their lowest found, and apart, from runs that aren't among those timed here. Atoms count as bonded within 1.22 times the sum of their covalent radii plus 0.1 Å, and hollows of different stacking aren't told apart.", "search": "The learned potential PET-MAD began 18 scans and 40 guesses with the bonds half made, and refined the lowest, which it also tried at 24 other places. Another learned potential climbed from 32 copies of the lowest tops. DFT tried 1 of the lowest paths, and a lower one may exist. Moves between sites and conformers are taken to be faster than the step. One calculator jumped between all these structures, which is the likely cause of any warning on its trajectory's energy.", "known_errors": ["Against 15 barriers of small molecules on Ru, Rh, Ir and NiAl, derived from measurements (three are those of functionals that match molecular beams, one of them RPBE), the mean absolute error was 0.41 eV (46% of the mean size) in rev-vdW-DF2, 0.50 (55%) in r²SCAN+rVV10, 0.35 (39%) in optB88-vdW and 0.16 (18%) in RPBE. On average rev-vdW-DF2 put the 7 from the gas 0.56 eV (77%) too low, the 5 splittings on the surface 0.29 eV (31%) too low and the 3 recombinations 0.28 eV (22%) too high. In rev-vdW-DF2, 29 differences between them of over 0.2 eV (0.87 on average) were 58% off, and 86% had the right sign. So rev-vdW-DF2 missed our pass mark (0.2 eV and 25%, with differences under 50% off and 85% right in sign). RPBE met it. Trends between faces are barely tested. No measured case had a halogen, a precursor or a large ligand, or was on Mo or a silicide.", "No measured case had B, Si, P, a bare cluster or a C–C scission, and the error in an energy of formation grows with each atom.", "A random 162 steps were searched again on PET-MAD alone, about three times as hard and from another seed. In rev-vdW-DF2 its top was over 0.1 eV lower (about 14% of a typical barrier) in 24, and that much higher in 11. Only 10 of the lower ones were converged saddles that lead to the products, and those were at most 0.5 eV lower.", "As a test of the program alone, VASP made r²SCAN+rVV10 single points on the same structures for 1099 steps of smaller fragments without spin. Its barriers differed from our DFT code's by a mean 0.004 eV (0.6% of their mean size), and by at most 0.03."], "outcome": "The top is a saddle that was converged on DFT's forces, with a negative curvature along its mode. DFT relaxations from its two sides gave the structures before and after it. Those could stop at 0.05 eV/Å, so either may be a shelf and no true minimum.", "top_above_the_reactants_eV": {"rev-vdW-DF2": 1.15, "r²SCAN+rVV10": 1.17, "optB88-vdW": 1.16, "RPBE": 1.16, "range": "0.02 eV, 2% of their mean size (0.02 eV without RPBE)"}, "reaction_energy_eV": {"rev-vdW-DF2": -0.74, "r²SCAN+rVV10": -0.87, "optB88-vdW": -0.73, "RPBE": -0.68, "range": "0.19 eV, 25% of their mean size (0.14 eV without RPBE)", "signs": "agree"}, "rates": {"about": "By transition-state theory, at kT/h over the highest in free energy of the top and the two sides, with no tunnelling, diffusion or count of equivalent paths. Where two fragments meet, a constant is per site, and is to be multiplied by both coverages. The adsorbate's atoms vibrate harmonically on a rigid slab, with imaginary modes and those under 50 cm⁻¹ raised to that, which understates the entropy of what is loosely bound.", "°C": [200, 300, 400], "forward": {"rev-vdW-DF2_zero_point_change_to_the_top_eV": -0.05, "rev-vdW-DF2_prefactor_over_the_top_at_300_°C_per_s": "7.2e+12", "log10_rate_constant_per_s": {"rev-vdW-DF2": [1.1, 3.2, 4.6], "r²SCAN+rVV10": [0.9, 3.0, 4.5], "optB88-vdW": [1.0, 3.1, 4.6], "RPBE": [1.0, 3.1, 4.6], "range": [0.2, 0.2, 0.1], "range_without_RPBE": [0.2, 0.2, 0.1]}}, "backward": {"rev-vdW-DF2_zero_point_change_to_the_top_eV": -0.04, "rev-vdW-DF2_prefactor_over_the_top_at_300_°C_per_s": "1.1e+13", "log10_rate_constant_per_s": {"rev-vdW-DF2": [-6.7, -3.2, -0.8], "r²SCAN+rVV10": [-8.3, -4.5, -1.9], "optB88-vdW": [-6.8, -3.3, -0.8], "RPBE": [-6.2, -2.8, -0.4], "range": [2.1, 1.7, 1.5], "range_without_RPBE": [1.6, 1.3, 1.1]}}}, "in_rev-vdW-DF2": {"apart": {"C2*": "C to 3 Ru (×2)", "C*": "C to 3 Ru"}, "along_the_path": {"before": {"eV_against_the_top_on_the_structures_mesh": -1.18, "parting_C1–C2_Å": 1.38, "bonded": "C to 3 Ru (×2)"}, "top": {"eV_against_the_top_on_the_structures_mesh": 0.0, "parting_C1–C2_Å": 2.03, "bonded": "C to 3 Ru (×2)"}, "after": {"eV_against_the_top_on_the_structures_mesh": -1.52, "parting_C1–C2_Å": 2.99, "bonded": "C to 3 Ru (×2)"}}, "at_the_top": {"bonds_to_the_slab_Å": {"C1–Ru(s)": [1.85, 1.91, 2.46], "C2–Ru(s)": [1.91, 1.93, 2.03]}, "bader_charge_e": -0.99, "bader_charges_e": {"C1": -0.45, "C2": -0.54}, "work_function_eV": {"clean": 5.3, "with_it": 5.47}, "d_band_centre_of_the_bonded_atoms_when_clean_eV": -1.46, "largest_move_of_a_slab_atom_Å": 0.17, "wavenumbers_cm-1": "366i 369 427 528 554 581", "structure_Å": "C1 0.00 0.00 1.28; C2 1.42 -1.45 1.14; Ru(s) 1.50 0.31 0.13; Ru(s) -0.05 -2.16 0.11; Ru(s) -1.41 0.22 0.10; Ru(s) 2.85 -2.16 0.08"}}, "run_times": ["a search for a fragment's poses with the learned potential PET-MAD (66 atoms): 89 s on 16 vCPUs (AMD EPYC).", "a search for a step's saddles with the learned potential PET-MAD (66 atoms): 276 s on 16 vCPUs (AMD EPYC).", "rev-vdW-DF2 search for a saddle and its ends in our DFT code, with the learned potential PET-MAD choosing the steps (66 atoms): 227 s on 16 vCPUs (AMD EPYC).", "rev-vdW-DF2 relaxation of a slab in our DFT code (64 atoms): 29 s on 16 vCPUs (AMD EPYC).", "rev-vdW-DF2 single point on a slab in our DFT code, with a search for lower electronic states, 3 runs (64 to 66 atoms): 18 to 251 s each on 16 vCPUs (AMD EPYC).", "r²SCAN+rVV10 single point on a slab in our DFT code, with a search for lower electronic states, 2 runs (64 to 66 atoms): 89 to 92 s each on 16 vCPUs (AMD EPYC).", "optB88-vdW single point on a slab in our DFT code, with a search for lower electronic states, 2 runs (64 to 66 atoms): 27 to 34 s each on 16 vCPUs (AMD EPYC).", "RPBE single point on a slab in our DFT code, with a search for lower electronic states, 2 runs (64 to 66 atoms): 26 to 27 s each on 16 vCPUs (AMD EPYC).", "searches for saddles and their ends with a learned potential, and not DFT (66 atoms): 11 s on one shared H100.", "rev-vdW-DF2 force constants of an adsorbate by finite differences in our DFT code (66 atoms): 144 s on 16 vCPUs (AMD EPYC)."]}